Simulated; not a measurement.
{"formula": "C28H28N2O8", "space_group": "P-1", "property": "Bader charges", "method": {"name": "r²SCAN+rVV10, with Bader's analysis of the density", "program": "our DFT code", "known_error": "In our tests on over 100 crystals, our DFT code's and VASP's mean charges of an element differed by 0.01 e in the median, and by about 0.3 e at most, in perchlorates, where our DFT code's match a calculation with all the electrons."}, "notes": ["Sites are numbered by element in the order of the structure's list, and are given only where an element's atoms differ by 0.05 e or more.", "A Bader charge is not an oxidation state: in a salt it's usually smaller, and in an alloy it also counts how the atoms share the space.", "Our own script averages the atoms' charges, and gives any maximum of the density on a bond between two like atoms of a non-metal or metalloid to those atoms.", "The remaining notes are on the crystal's structure and ground state.", "In a crystal of molecules, the gap in r²SCAN+rVV10 was typically 35 to 45% narrower than by G₀W₀ in our tests."], "values": {"mean_charges_e": {"C": 0.37, "H": 0.05, "O": -1.18, "N": -1.24}, "charges_of_unlike_sites_e": {"C1": 1.66, "C2": 0.44, "C3": 0.58, "C4": -0.01, "C5": -0.02, "C6": 0.0, "C7": -0.04, "C8": 0.59, "C9": 0.02, "C10": 0.44, "C11": -0.04, "C12": 1.65, "C13": -0.02, "C14": -0.02, "H1": 0.07, "H2": 0.01, "H3": 0.03, "H4": 0.08, "H5": 0.09, "H6": 0.04, "H7": 0.03, "H8": 0.11, "H9": 0.03, "H10": 0.04, "H11": 0.05, "H12": 0.03, "H13": 0.11, "H14": 0.04, "O1": -1.15, "O2": -1.22, "O3": -1.14, "O4": -1.23}, "mean_basin_volumes_Å3": {"C": 8.7, "H": 6.7, "O": 16.2, "N": 14.6}}, "structure": {"cell": {"a": 6.629, "b": 9.953, "c": 10.806, "alpha": 114.23, "beta": 91.34, "gamma": 106.94}, "sites": [["C", "2i", 0.0588, 0.2785, 0.2618], ["C", "2i", 0.1225, 0.8269, 0.9646], ["C", "2i", 0.1642, 0.425, 0.3904], ["C", "2i", 0.2008, 0.7691, 0.0586], ["C", "2i", 0.2196, 0.5703, 0.3888], ["C", "2i", 0.2662, 0.1704, 0.7998], ["C", "2i", 0.2893, 0.9048, 0.4419], ["C", "2i", 0.3246, 0.5319, 0.6128], ["C", "2i", 0.3437, 0.7023, 0.5049], ["C", "2i", 0.3589, 0.342, 0.8392], ["C", "2i", 0.3657, 0.0486, 0.4387], ["C", "2i", 0.3854, 0.5129, 0.7373], ["C", "2i", 0.3966, 0.6812, 0.6196], ["C", "2i", 0.4227, 0.8554, 0.5033], ["H", "2i", 0.0025, 0.8818, 1.0033], ["H", "2i", 0.0687, 0.6852, 0.0747], ["H", "2i", 0.0932, 0.1278, 0.7703], ["H", "2i", 0.1231, 0.8326, 0.4016], ["H", "2i", 0.1748, 0.579, 0.2961], ["H", "2i", 0.253, 0.9104, 0.9467], ["H", "2i", 0.2756, 0.8671, 0.1585], ["H", "2i", 0.2601, 0.0901, 0.3962], ["H", "2i", 0.3023, 0.1494, 0.8879], ["H", "2i", 0.3028, 0.4123, 0.9298], ["H", "2i", 0.3184, 0.7137, 0.0154], ["H", "2i", 0.3334, 0.1028, 0.7143], ["H", "2i", 0.4941, 0.7779, 0.7131], ["H", "2i", 0.4667, 0.6158, 0.1395], ["O", "2i", 0.0272, 0.6925, 0.8337], ["O", "2i", 0.0557, 0.1501, 0.2455], ["O", "2i", 0.2935, 0.369, 0.7246], ["O", "2i", 0.4908, 0.3814, 0.162], ["N", "2i", 0.2135, 0.4047, 0.5003]], "relaxed_in": "r²SCAN+rVV10", "starting_structure": "a measured one from the Crystallography Open Database"}, "ground_state": {"method": "r²SCAN+rVV10", "program": "our DFT code", "energy_above_hull_meV_per_atom": 196, "magnetic_order": "none"}, "notes_on_the_results": {"notes": ["The basins leave out 4% of the cell, where the density is under 0.001 electrons per bohr³."]}, "run_times": {"this_property": ["Our DFT code, r²SCAN+rVV10 single point with Bader charges (66 atoms, 72 k-points): 39 s on 16 vCPUs (AMD EPYC)."]}}